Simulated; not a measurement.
{"formula": "La4Rh7Ga6", "space_group": "Im-3m", "property": "relaxed structure and formation energy", "method": {"name": "r²SCAN", "program": "dft", "known_error": "On alloys and other crystals with few anions or none in our tests, it missed measured formation enthalpies by 0.05 eV per atom and volumes by 1.5% on average. Its competing phases and elements may have used any of our builds. Put on one zero, their energies agreed within 0.13 meV per atom in nine of ten, but about one magnetic run in fifty ended in another state."}, "notes": ["A learned potential took the relaxation's first steps, and DFT finished it. No distortion of lower symmetry was looked for, except any that an order of spins or orbitals brings, so the crystal may be unstable against one.", "The hull is built from a list of measured and predicted phases of these elements, in the same method. Most of those were relaxed by a learned potential and then loosely by DFT, which in a few left the potential's cell as it was.", "In our tests the cohesive energies of 22 transition metals missed by 0.4 eV per atom on average, and a compound carries its elements' errors in proportion.", "The states at the Fermi level are averaged over about 0.1 eV.", "A label such as Rh1 counts that element's sites, in the structure's order.", "The formation energy is relative to double hcp La, fcc Rh and α-Ga.", "Our list of phases has no other structure of this formula, so none was compared."], "structure": {"cell": {"a": 8.638}, "sites": [["La", "8c", 0.25, 0.25, 0.25], ["Rh", "2a", 0, 0, 0], ["Rh", "12d", 0.25, 0, 0.5], ["Ga", "12e", 0.3324, 0, 0]], "relaxed_in": "r²SCAN", "before_relaxation": {"source": "a calculated one from the Alexandria database", "space_group": "Im-3m", "cell": {"a": 8.672}, "sites": [["La", "8c", 0.25, 0.25, 0.25], ["Rh", "2a", 0, 0, 0], ["Rh", "12d", 0.25, 0, 0.5], ["Ga", "12e", 0.3283, 0, 0]]}}, "values": {"formation_energy_eV_per_atom": -0.8, "energy_above_hull_meV_per_atom": 91, "cohesive_energy_eV_per_atom": 4.97, "band_gap_eV": 0.0, "states_at_fermi_level_per_eV_per_atom": 0.5, "unenhanced_sommerfeld_coefficient_mJ_per_K2_per_mol_of_atoms": 1.18, "density_g_per_cm3": 8.73, "volume_Å3_per_atom": 18.95, "magnetic_order": "none", "dimensions_of_bonding": 3, "is_polar": false, "nearest_neighbours_Å": {"Rh–Ga": 2.6, "La–Rh": 3.05}, "neighbours": {"La": "6 Rh at 3.05 Å and 6 Ga at 3.14 Å [distorted cuboctahedron]", "Rh1": "6 Ga at 2.87 Å [octahedron]", "Rh2": "4 Ga at 2.60 Å, 4 Rh at 3.05 Å and 4 La at 3.05 Å [distorted cuboctahedron]", "Ga": "5 Rh (4 at 2.60 and 1 at 2.87 Å), 1 Ga at 2.89 Å and 4 La at 3.14 Å"}, "lowest_mixture_of_other_formulas": [{"formula": "LaRh2Ga2", "space_group": "I4/mmm", "share_of_atoms": 0.735, "formation_energy_eV_per_atom": -0.9, "structure_is_from": "OQMD"}, {"formula": "La2Rh3Ga", "space_group": "R-3m", "share_of_atoms": 0.176, "formation_energy_eV_per_atom": -0.864, "structure_is_from": "Alexandria"}, {"formula": "LaRhGa", "space_group": "Pnma", "share_of_atoms": 0.088, "formation_energy_eV_per_atom": -0.883, "structure_is_by_analogy": true}], "energy_above_that_mixture_meV_per_atom": 91}, "notes_on_the_results": {"notes": ["No lower state came from starting with parallel or opposed spins."]}, "run_times": {"relaxation_and_ground_state": ["The learned potential PET-MAD, first guess at the structure, which DFT may not use (17 atoms): 17 s on 4 vCPUs (Intel Xeon).", "r²SCAN single point, 8 runs (17 atoms): from 14 s (5×5×5 k-mesh, light settings) to 41 s (5×5×5 k-mesh, spin-polarised, light settings) on 4 vCPUs (Intel Xeon), summing to 3.3 min.", "r²SCAN single point, 4 runs (spin-polarised, light settings): from 23 s to 40 s (both of those: 34 atoms, 54 k-points) on 16 vCPUs (Intel Xeon), summing to 2.1 min.", "r²SCAN relaxation (17 atoms, 5×5×5 k-mesh, 5 steps): 11 s on 16 vCPUs (Intel Xeon).", "r²SCAN single point with band energies (17 atoms, 6×6×6 k-mesh, bands at 47 k-points): 16 s on 16 vCPUs (Intel Xeon).", "Together these used 55 vCPU-minutes."]}}